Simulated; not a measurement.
{"formula": "BaMo3O10", "space_group": "P2_1/c", "property": "point defect", "of": {"defect": "interstitial H"}, "method": {"name": "DD-RSH-CAM supercell at one k-point, with the atoms held where r²SCAN left them after a search in PBEsol, and corrected for its size", "program": "VASP 6.6.1, with our DFT code for the band gap and the permittivities, and pydefect 0.10.1 for the correction", "known_error": "Hydrogen's levels were 0.13 eV from measured ones on average in eight semiconductors, though in wide gaps it came out deep where a shallow state is also seen."}, "notes": ["Charges from +1 to −1 were calculated, in a supercell of 112 atoms whose images lie 10.4 Å apart. There, at one mean-value k-point, away from Γ, VASP relaxed eleven defect structures with PBEsol, and then, with r²SCAN, the best at each charge that the defect held. A relaxation stops, often at its first step in the second functional, once it is predicted to gain under 4 meV more in the first or 8 meV in the second, and that gain is counted. One that runs out of steps may have up to 50 meV left. The size correction (after Kumagai and Oba) uses a static permittivity of 10 to 39 by axis.", "VASP then ran DD-RSH-CAM on three of the defect's structures and on the perfect cell, with the atoms held. Those are the states that were stable in r²SCAN or might become so, and the hybrid hasn't tested any other charge. The valence-band top is the perfect cell's highest level, moved by r²SCAN's step from its k-point to the true top, and the gap of 4.9 eV is DD-RSH-CAM's by our DFT code. DD-RSH-CAM's share of exact exchange falls from 100% at short range to 23% at long range, which is the inverse of the crystal's electronic permittivity, and is half way between at 0.4 Å. Where a band edge is made of d levels whose shell isn't full, DD-RSH-CAM's gap can be far too wide: by 1 to 3 eV in the monoxides from MnO to NiO (Liu et al., 2020, J. Phys.: Condens. Matter 32, 015502). In our tests it is 0.7 eV too wide in TiO₂, whose shell is empty, and in LiCoO₂, whose cobalt has no moment, it is 6.5 eV where HSE06 gives 4.2.", "Only its likeliest places were calculated, so a lower one may have been missed.", "The remaining notes are on the crystal's structure and ground state.", "The gap in r²SCAN is typically 20 to 30% too narrow, by our tests."], "caution": "Some of these results are doubtful; see the notes after them.", "values": {"stable_charges": null, "transition_levels": null}, "structure": {"cell": {"a": 7.064, "b": 7.571, "c": 15.137, "beta": 106.35}, "sites": [["Ba", "4e", 0.1779, 0.1278, 0.3165], ["Mo", "4e", 0.2818, 0.137, 0.6002], ["Mo", "4e", 0.3296, 0.6473, 0.6348], ["Mo", "4e", 0.3479, 0.6276, 0.4148], ["O", "4e", 0.1069, 0.1468, 0.6607], ["O", "4e", 0.111, 0.6113, 0.6617], ["O", "4e", 0.1466, 0.1297, 0.4877], ["O", "4e", 0.189, 0.6152, 0.3066], ["O", "4e", 0.1961, 0.6359, 0.4909], ["O", "4e", 0.3439, 0.6128, 0.1195], ["O", "4e", 0.3663, 0.1205, 0.1149], ["O", "4e", 0.4332, 0.6394, 0.9157], ["O", "4e", 0.4318, 0.1128, 0.929], ["O", "4e", 0.4954, 0.135, 0.7577]], "relaxed_in": "r²SCAN", "starting_structure": "a calculated one from the Alexandria database"}, "ground_state": {"method": "r²SCAN", "program": "our DFT code", "energy_above_hull_meV_per_atom": 6, "magnetic_order": "none"}, "notes_on_the_results": {"notes": ["Its levels in DD-RSH-CAM aren't settled, since at a charge of −1 a carrier has a wide orbital, which in so small a cell gains up to 0.4 eV too much by exchange with itself.", "Counting from the valence-band top, the study from r²SCAN's energies, in HSE06's gap of 3.8 eV, has (+1/0) not settled.", "These further numbers aren't settled. By DD-RSH-CAM's own states, at +1, 0 and −1, (+1/−1) lies 0.36 eV below the conduction-band bottom. The energy of an electron in a wide orbital depends on the cell. At its one k-point, the perfect crystal's lowest empty level lies 0.02 eV above the conduction-band bottom, and the electron gains up to 0.35 eV by exchange with itself."]}, "run_times": {"this_property": ["Our DFT code, r²SCAN DFPT permittivity and Born charges with their ground state (56 atoms, 24 k-points, further k-points of its own for the field's response): 52 s on 16 vCPUs (AMD EPYC).", "Our DFT code, RPA@r²SCAN dielectric matrix at one q-point with its ground state (56 atoms, 2 k-points, 3,240 empty bands, 100 eV screening cutoff): 5.2 min on 16 vCPUs (AMD EPYC).", "Our DFT code, DD-RSH-CAM single point (56 atoms, 18 k-points): 6.8 min on 32 vCPUs (Intel Xeon).", "Our DFT code, DD-RSH-CAM's screened stand-in single point with band energies (56 atoms, 18 k-points, bands at 2 k-points): 11 min on 32 vCPUs (AMD EPYC).", "Our DFT code, r²SCAN single point (56 atoms, 18 k-points): 12 s on 16 vCPUs (AMD EPYC).", "Our DFT code, HSE06 single point with band energies (56 atoms, 18 k-points, bands at 2 k-points): 11 min on 32 vCPUs (AMD EPYC).", "Our DFT code, r²SCAN single point with band energies (56 atoms, 24 k-points, bands at 4 k-points): 20 s on 16 vCPUs (AMD EPYC).", "Our DFT code, r²SCAN DFPT Γ-point phonons, permittivity and Born charges with their ground state (56 atoms, 24 k-points, further k-points of its own for the field's response): 6.3 min on 16 vCPUs (AMD EPYC).", "pydefect, finite-size charge corrections, 19 runs: 3 to 6 s each on 4 vCPUs (AMD EPYC), summing to 69 s.", "Its runs, timed or not, include those on the perfect crystal, and the semilocal search for the defect's structures."]}}